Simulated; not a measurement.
{"subject": "A step of wet etching: the Ti–O bond of TiF₃–OSi(OH)₃, attacked in water by HF, with 3 further water molecules", "context": "The cluster is a free molecule that stands for one site of a silicate of Ti, with no lattice to hold it. A metal starts with at most four neighbours here, fewer than it has in many solids, and so may react far more easily than its film. Its levels include its uptake of water, which is taken to be fast, so they aren't like for like with a nonmetal's. It can take up only the case's own few waters, which it shares with any second metal, so it may still have too few. The etchant is met in dilute HF. Clusters and etchants are crossed systematically, so this needn't be a workable etch, and one step's rate isn't a film's etch rate.", "cluster_smiles": "O[Si](O)(O)[O:2][Ti:1]([F])([F])[F]", "etchant_smiles": "[FH:3]", "numbered_atoms": "1 is the centre, 2 leaves it, and 3 or an atom like it attacks. Protons on N, O, S and halogens are free to move, so the names are of the starting forms.", "total_charge": 0, "method": {"search": "A learned potential (OrbMol-v2), with a correction for the solvent that we fitted to DFT, searched at random for the complexes, intermediates and saddles, with protons passing directly or by way of the other molecules. It kept only paths on which the named etchant breaks the named bond, though a water may bind the centre too, and which leave the cluster's other bonds whole. So an attack by another of the molecules, on another bond or on a capping group may be faster. It also left out structures with a further bridge to a metal, which can be much lower. Most of that search ran on a quicker network that we taught to copy the potential, which then refined the lowest. A second search tried more of the waters on each metal, and other ways of sharing them and their protons, at the minima and saddles of the likelier paths, and a third did so again at those that then seemed to decide the barrier. DFT converged those that seemed clearly lower, and ωB97M-V chose among them. B3LYP-D4 binds each of a metal's ligands about 10 kJ/mol more weakly than ωB97M-V. That, and its liking for H₃O⁺, were then allowed for in choosing those forms, the paths and the side wells. All structures are closed shells, so no path by way of radicals, or of the solid's own electrons and holes, was searched.", "structures_and_vibrations": "B3LYP-D4 in PySCF, in a C-PCM continuum of water with SMD's radii (but at least 2 Å for metals), then converged the lowest candidates, followed each saddle downhill to both its ends by relaxations in short steps, and gave the vibrations, by differences of its forces. Its basis is def2-SVP on H to F, and def2-TZVP on heavier atoms without the main groups' f functions, with diffuse functions on N, chalcogens and halogens. Every structure, vibration and energy here is from DFT or beyond. ", "energies": "Final energies are single points by PySCF, in the def2-TZVPD basis with density fitting, in SMD's continuum of water at 25 °C, with SMD18's radii for Br and I and at least 2 Å for each metal. Elements past Kr have def2's scalar-relativistic core potentials, and there is no other relativity, no spin–orbit coupling and no counterpoise correction. The second continuum is C-PCM, with 1.2 times the van der Waals radii (1.32 Å for H, and at least 2.4 Å for metals) and no surface tensions. The values in a vacuum are on the same structures. There most ions with two or more negative charges don't bind their last electrons, which only the basis holds in. CCSD(T) is a composite estimate of its basis limit in a vacuum, with ωB97M-V's solvation energy added: Hartree–Fock in quadruple zeta, MP2's correlation extrapolated from triple and quadruple zeta (both by PySCF), and Psi4's DLPNO-CCSD(T) less its local MP2 in triple zeta, with its normal cut-offs, but for a tight one on pairs and looser ones on triples. The bases are jun-cc-pV(n+d)Z for H, B to F and Al to Cl, cc-pwCVnZ for the d block, and aug-cc-pwCVnZ less its highest diffuse shell for the heavier p block, with core potentials from Cu on. The d block's outer cores and the heavier p block's d shells are correlated, and other cores are frozen. On 14 small reactions of ours, the local approximation was 0.014 eV (0.6% of their mean size) from canonical CCSD(T) on average, and at most 0.04 eV (3%), and bound every complex a little too weakly.", "charges_and_bond_orders": "Charges, Wiberg's bond orders (both in intrinsic atomic orbitals) and frontier levels are ωB97M-V's in SMD. Atoms are numbered by their lines in that point's own structure, and angles are in degrees.", "free_energies": "A free energy adds to each method's energy the zero-point and thermal terms of a rigid rotor and harmonic oscillator, with Grimme's free-rotor entropy for soft modes, at 1 mol/L. Each state is the lowest arrangement that was found for it, with no symmetry number or entropy of conformers, so values are for one bond. Changes of conformer and of hydrogen bonds, the moves of protons away from an intermediate's centre or within the reactants' and products' complexes, and a metal's uptake of water are all taken to be fast.", "barriers_and_rates": "The barrier is the largest rise in free energy along the path, from the separate reactants, their complex, or any intermediate that is reached before that rise's top. B3LYP-D4, with estimated thermal terms, judges which minima off the path are so reached. But where such a minimum seemed deep enough to raise the barrier, and its way in lay within about 30 kJ/mol of that top, ωB97M-V at 25 °C settles it for all methods. Every method's barrier is along the path that is lowest by ωB97M-V, which needn't be its own lowest. Rates are Eyring's, with no tunnelling or recrossing. The continuum is that of pure water at 25 °C at every temperature, which is a rough stand-in for a hot or concentrated bath, and its own entropy is counted in the energy. Bringing molecules together costs a gas's entropy here, so a barrier from the separate reactants probably grows too fast with temperature, by roughly 15 kJ/mol in 100 K, and these rates give no reliable activation energy."}, "known_errors": "These calculations missed their check against measurements, in every method. On 31 measured rates of molecules in water, ωB97M-V's barriers are 13 kJ/mol (17%) off on average, which is over a hundredfold in rate. It orders 49 of 53 clearly different pairs of molecules' rates rightly, but its differences are about as far off as the measured ones are large. Against 19 etch rates of Si, Ge and their compounds, each taken as one site's barrier, it's 27 kJ/mol (30%) off, and orders only 16 of 21 clear pairs rightly, so it doesn't predict selectivities. Its 22 activation energies are 30 kJ/mol (51%) too low on average. No molecule tested an oxidation, fluoride's attack on Si, or any bond of Si or Ge but Si–O, and nothing tested HfO₂, ZrO₂, a low-k film or any III–V compound but AlN. For metals, ωB97M-V's barriers are 15 kJ/mol (29%) too low on average for eight exchanges on dissolved Al and Ga. Against nine etch rates of metals' oxides they are 44 (54%) too low, and order only 8 of 14 clear pairs rightly. In our own tests, three new searches in place of the one, with an earlier and less thorough way of following them up, moved 102 barriers by 4 kJ/mol (6%) on average, 13 of them by over 10, and by at most 26. Converging and vibrating the structures again in a triple-zeta basis on every atom moved 21 smaller cases' barriers by 1.2 kJ/mol (1.4%) on average, and by at most 4. The forces leave out the grid's response. Adding it, on a finer grid, moved 34 structures' free energies by 0.3 kJ/mol on average (0.4% of a typical barrier), and by at most 3.", "separate_reactants": {"about": "The zero of every level is the cluster alone at 1 mol/L, and the etchant together with its waters at 1 mol/L, each in the continuum. Its metal has taken up no more water there, so the other levels include any that it then binds.", "cluster": {"centre": "Ti6", "centre's_charge": 1.73, "centre's_neighbours": [{"atoms": "Ti6–O5", "group": "O(Si), which leaves", "length_ang": 1.76, "bond_order": 1.07, "charge": -0.83, "hydrogen_bonds_accepted": 0}, {"atoms": "Ti6–F7", "group": "F", "length_ang": 1.775, "bond_order": 0.85, "charge": -0.47, "hydrogen_bonds_accepted": 0, "angle_from_the_leaving_atom": 109}, {"atoms": "Ti6–F8", "group": "F", "length_ang": 1.775, "bond_order": 0.85, "charge": -0.47, "hydrogen_bonds_accepted": 0, "angle_from_the_leaving_atom": 109}, {"atoms": "Ti6–F9", "group": "F", "length_ang": 1.776, "bond_order": 0.85, "charge": -0.47, "hydrogen_bonds_accepted": 0, "angle_from_the_leaving_atom": 109}], "highest_filled_eV": -11.649, "lowest_empty_eV": -0.108}, "etchant_with_its_waters": {"molecules": "HF + 3 H₂O", "highest_filled_eV": -11.694}}, "mechanism": "binding first: the metal takes a new group, beside its waters or in place of one, and the bond breaks afterwards", "lowest_path_found": [{"point": "the reactants' complex", "molecules": "SiTiH₇O₆F₃ + HF + H₂O", "free_energy_at_25_C_kJ_per_mol": {"ωB97M-V": -35.8, "PBE0-D3(BJ)": -24.4, "r²SCAN-D4": -41.5, "LC-ωPBE-D3(BJ)": -24.8, "ωB97M-V in C-PCM": -40.6}, "energy_without_thermal_terms_by_ωB97M-V_kJ_per_mol": -102.3, "centre": "Ti6", "centre's_charge": 1.61, "centre's_neighbours": [{"atoms": "Ti6–O5", "group": "O(Si), which leaves", "length_ang": 1.802, "bond_order": 1.0, "charge": -0.84, "hydrogen_bonds_accepted": 0}, {"atoms": "Ti6–F7", "group": "F", "length_ang": 1.807, "bond_order": 0.81, "charge": -0.49, "hydrogen_bonds_accepted": 0, "angle_from_the_leaving_atom": 99}, {"atoms": "Ti6–F8", "group": "F", "length_ang": 1.826, "bond_order": 0.74, "charge": -0.53, "hydrogen_bonds_accepted": 0, "angle_from_the_leaving_atom": 100}, {"atoms": "Ti6–F9", "group": "F", "length_ang": 1.868, "bond_order": 0.63, "charge": -0.54, "hydrogen_bonds_accepted": 1, "angle_from_the_leaving_atom": 98}, {"atoms": "Ti6–O11", "group": "OH₂", "length_ang": 2.181, "bond_order": 0.3, "charge": -0.72, "hydrogen_bonds_accepted": 0, "angle_from_the_leaving_atom": 91}, {"atoms": "Ti6–O12", "group": "OH₂", "length_ang": 2.223, "bond_order": 0.27, "charge": -0.71, "hydrogen_bonds_accepted": 0, "angle_from_the_leaving_atom": 173}]}, {"point": "saddle 1", "what": "Between the two ends of its descents, Ti6–F10 forms and H17 moves from F10 to O13.", "unstable_mode_per_cm": "82i", "that_mode_mostly_changes": ["Ti6–F10"], "free_energy_at_25_C_kJ_per_mol": {"ωB97M-V": -4.7, "PBE0-D3(BJ)": 0.1, "r²SCAN-D4": -11.3, "LC-ωPBE-D3(BJ)": 2.5, "ωB97M-V in C-PCM": -12.6}, "energy_without_thermal_terms_by_ωB97M-V_kJ_per_mol": -71.4, "centre": "Ti6", "centre's_charge": 1.65, "centre's_neighbours": [{"atoms": "Ti6–O5", "group": "O(Si), which leaves", "length_ang": 1.812, "bond_order": 0.92, "charge": -0.88, "hydrogen_bonds_accepted": 0}, {"atoms": "Ti6–F7", "group": "F", "length_ang": 1.816, "bond_order": 0.75, "charge": -0.52, "hydrogen_bonds_accepted": 0, "angle_from_the_leaving_atom": 139}, {"atoms": "Ti6–F8", "group": "F", "length_ang": 1.784, "bond_order": 0.85, "charge": -0.47, "hydrogen_bonds_accepted": 0, "angle_from_the_leaving_atom": 109}, {"atoms": "Ti6–F9", "group": "F", "length_ang": 1.812, "bond_order": 0.79, "charge": -0.5, "hydrogen_bonds_accepted": 0, "angle_from_the_leaving_atom": 96}, {"atoms": "Ti6–F10", "group": "FH", "length_ang": 2.946, "bond_order": 0.05, "charge": -0.55, "hydrogen_bonds_accepted": 1, "angle_from_the_leaving_atom": 73}, {"atoms": "Ti6–O11", "group": "OH₂", "length_ang": 2.128, "bond_order": 0.34, "charge": -0.72, "hydrogen_bonds_accepted": 0, "angle_from_the_leaving_atom": 84}], "other_changing_bonds": [{"atoms": "F10–H17", "length_ang": 1.043, "bond_order": 0.51}, {"atoms": "O13–H17", "length_ang": 1.349, "bond_order": 0.3}]}, {"point": "intermediate 1", "what": "an intermediate with the bond whole, and a new group other than water on the metal", "molecules": "SiTiH₅O₅F₄⁻ + H₃O⁺ + H₂O", "free_energy_at_25_C_kJ_per_mol": {"ωB97M-V": -42.0, "PBE0-D3(BJ)": -29.5, "r²SCAN-D4": -47.2, "LC-ωPBE-D3(BJ)": -28.7, "ωB97M-V in C-PCM": -42.5}, "energy_without_thermal_terms_by_ωB97M-V_kJ_per_mol": -113.7, "centre": "Ti6", "centre's_charge": 1.62, "centre's_neighbours": [{"atoms": "Ti6–O5", "group": "O(Si), which leaves", "length_ang": 1.817, "bond_order": 0.94, "charge": -0.86, "hydrogen_bonds_accepted": 0}, {"atoms": "Ti6–F7", "group": "F", "length_ang": 1.835, "bond_order": 0.74, "charge": -0.54, "hydrogen_bonds_accepted": 0, "angle_from_the_leaving_atom": 98}, {"atoms": "Ti6–F8", "group": "F", "length_ang": 1.941, "bond_order": 0.5, "charge": -0.57, "hydrogen_bonds_accepted": 1, "angle_from_the_leaving_atom": 94}, {"atoms": "Ti6–F9", "group": "F", "length_ang": 1.837, "bond_order": 0.73, "charge": -0.54, "hydrogen_bonds_accepted": 0, "angle_from_the_leaving_atom": 100}, {"atoms": "Ti6–F10", "group": "F", "length_ang": 1.89, "bond_order": 0.59, "charge": -0.56, "hydrogen_bonds_accepted": 1, "angle_from_the_leaving_atom": 98}, {"atoms": "Ti6–O13", "group": "OH₂", "length_ang": 2.266, "bond_order": 0.24, "charge": -0.72, "hydrogen_bonds_accepted": 0, "angle_from_the_leaving_atom": 177}], "imaginary_modes_counted_as_real_per_cm": ["31i"]}, {"point": "saddle 2", "what": "Between the two ends of its descents, H17 moves from O11 to O5.", "unstable_mode_per_cm": "465i", "that_mode_mostly_changes": ["O5–H17", "O11–H17"], "free_energy_at_25_C_kJ_per_mol": {"ωB97M-V": -42.8, "PBE0-D3(BJ)": -30.8, "r²SCAN-D4": -50.5, "LC-ωPBE-D3(BJ)": -33.7, "ωB97M-V in C-PCM": -48.1}, "energy_without_thermal_terms_by_ωB97M-V_kJ_per_mol": -105.0, "note": "By ωB97M-V, with the thermal terms, it lies under a neighbouring minimum, and so is no barrier from that side.", "centre": "Ti6", "centre's_charge": 1.65, "centre's_neighbours": [{"atoms": "Ti6–O5", "group": "O(Si), which leaves", "length_ang": 2.039, "bond_order": 0.45, "charge": -0.93, "hydrogen_bonds_accepted": 1}, {"atoms": "Ti6–F7", "group": "F", "length_ang": 1.805, "bond_order": 0.81, "charge": -0.49, "hydrogen_bonds_accepted": 0, "angle_from_the_leaving_atom": 96}, {"atoms": "Ti6–F8", "group": "F", "length_ang": 1.818, "bond_order": 0.78, "charge": -0.51, "hydrogen_bonds_accepted": 0, "angle_from_the_leaving_atom": 166}, {"atoms": "Ti6–F9", "group": "F", "length_ang": 1.861, "bond_order": 0.66, "charge": -0.55, "hydrogen_bonds_accepted": 0, "angle_from_the_leaving_atom": 85}, {"atoms": "Ti6–F10", "group": "F", "length_ang": 1.84, "bond_order": 0.71, "charge": -0.54, "hydrogen_bonds_accepted": 0, "angle_from_the_leaving_atom": 85}, {"atoms": "Ti6–O12", "group": "OH₂", "length_ang": 2.199, "bond_order": 0.28, "charge": -0.72, "hydrogen_bonds_accepted": 0, "angle_from_the_leaving_atom": 82}], "other_changing_bonds": [{"atoms": "O5–H17", "length_ang": 1.248, "bond_order": 0.37}, {"atoms": "O11–H17", "length_ang": 1.172, "bond_order": 0.45}]}, {"point": "intermediate 2", "what": "an intermediate with the bond whole, and a new group other than water on the metal", "molecules": "SiTiH₆O₅F₄ + 2 H₂O", "free_energy_at_25_C_kJ_per_mol": {"ωB97M-V": -54.0, "PBE0-D3(BJ)": -38.3, "r²SCAN-D4": -55.4, "LC-ωPBE-D3(BJ)": -44.1, "ωB97M-V in C-PCM": -61.3}, "energy_without_thermal_terms_by_ωB97M-V_kJ_per_mol": -117.6, "centre": "Ti6", "centre's_charge": 1.66, "centre's_neighbours": [{"atoms": "Ti6–O5", "group": "OH(Si), which leaves", "length_ang": 2.182, "bond_order": 0.3, "charge": -0.87, "hydrogen_bonds_accepted": 0}, {"atoms": "Ti6–F7", "group": "F", "length_ang": 1.828, "bond_order": 0.74, "charge": -0.52, "hydrogen_bonds_accepted": 0, "angle_from_the_leaving_atom": 84}, {"atoms": "Ti6–F8", "group": "F", "length_ang": 1.798, "bond_order": 0.83, "charge": -0.48, "hydrogen_bonds_accepted": 0, "angle_from_the_leaving_atom": 175}, {"atoms": "Ti6–F9", "group": "F", "length_ang": 1.801, "bond_order": 0.82, "charge": -0.49, "hydrogen_bonds_accepted": 0, "angle_from_the_leaving_atom": 88}, {"atoms": "Ti6–F10", "group": "F", "length_ang": 1.846, "bond_order": 0.68, "charge": -0.53, "hydrogen_bonds_accepted": 1, "angle_from_the_leaving_atom": 83}, {"atoms": "Ti6–O12", "group": "OH₂", "length_ang": 2.133, "bond_order": 0.34, "charge": -0.71, "hydrogen_bonds_accepted": 0, "angle_from_the_leaving_atom": 85}]}, {"point": "saddle 3", "what": "Between the two ends of its descents, Ti6–O5 breaks.", "unstable_mode_per_cm": "54i", "that_mode_mostly_changes": ["O5–Ti6"], "free_energy_at_25_C_kJ_per_mol": {"ωB97M-V": -13.2, "PBE0-D3(BJ)": -5.4, "r²SCAN-D4": -19.3, "LC-ωPBE-D3(BJ)": -7.4, "ωB97M-V in C-PCM": -14.8}, "energy_without_thermal_terms_by_ωB97M-V_kJ_per_mol": -81.2, "centre": "Ti6", "centre's_charge": 1.71, "centre's_neighbours": [{"atoms": "Ti6–O5", "group": "OH(Si), which leaves", "length_ang": 3.346, "bond_order": 0, "charge": -0.88, "hydrogen_bonds_accepted": 1}, {"atoms": "Ti6–F7", "group": "F", "length_ang": 1.849, "bond_order": 0.67, "charge": -0.53, "hydrogen_bonds_accepted": 1, "angle_from_the_leaving_atom": 78}, {"atoms": "Ti6–F8", "group": "F", "length_ang": 1.769, "bond_order": 0.89, "charge": -0.45, "hydrogen_bonds_accepted": 0, "angle_from_the_leaving_atom": 178}, {"atoms": "Ti6–F9", "group": "F", "length_ang": 1.798, "bond_order": 0.81, "charge": -0.49, "hydrogen_bonds_accepted": 0, "angle_from_the_leaving_atom": 73}, {"atoms": "Ti6–F10", "group": "F", "length_ang": 1.814, "bond_order": 0.77, "charge": -0.51, "hydrogen_bonds_accepted": 0, "angle_from_the_leaving_atom": 79}, {"atoms": "Ti6–O12", "group": "OH₂", "length_ang": 2.009, "bond_order": 0.49, "charge": -0.7, "hydrogen_bonds_accepted": 0, "angle_from_the_leaving_atom": 71}]}, {"point": "the products' complex", "molecules": "TiH₄O₂F₄ + SiH₄O₄ + H₂O", "free_energy_at_25_C_kJ_per_mol": {"ωB97M-V": -50.5, "PBE0-D3(BJ)": -35.2, "r²SCAN-D4": -50.6, "LC-ωPBE-D3(BJ)": -40.3, "ωB97M-V in C-PCM": -57.7}, "energy_without_thermal_terms_by_ωB97M-V_kJ_per_mol": -119.9, "centre": "Ti6", "centre's_charge": 1.66, "centre's_neighbours": [{"atoms": "Ti6–O5", "group": "OH(Si), which leaves", "length_ang": 5.251, "bond_order": 0, "charge": -0.93, "hydrogen_bonds_accepted": 0}, {"atoms": "Ti6–F7", "group": "F", "length_ang": 1.81, "bond_order": 0.8, "charge": -0.5, "hydrogen_bonds_accepted": 0}, {"atoms": "Ti6–F8", "group": "F", "length_ang": 1.834, "bond_order": 0.72, "charge": -0.54, "hydrogen_bonds_accepted": 0}, {"atoms": "Ti6–F9", "group": "F", "length_ang": 1.805, "bond_order": 0.81, "charge": -0.49, "hydrogen_bonds_accepted": 0}, {"atoms": "Ti6–F10", "group": "F", "length_ang": 1.834, "bond_order": 0.72, "charge": -0.54, "hydrogen_bonds_accepted": 0}, {"atoms": "Ti6–O11", "group": "OH₂", "length_ang": 2.139, "bond_order": 0.34, "charge": -0.71, "hydrogen_bonds_accepted": 0}, {"atoms": "Ti6–O13", "group": "OH₂", "length_ang": 2.145, "bond_order": 0.33, "charge": -0.73, "hydrogen_bonds_accepted": 0}]}], "barrier": {"at_25_C_kJ_per_mol": {"ωB97M-V": 40.8, "PBE0-D3(BJ)": 32.9, "r²SCAN-D4": 36.1, "LC-ωPBE-D3(BJ)": 36.7, "ωB97M-V in C-PCM": 46.4}, "range_over_the_methods_kJ_per_mol": 13.5, "that_range_as_percent_of_ωB97M-V's_barrier": 33, "by_ωB97M-V_it_runs": "from intermediate 2 to saddle 3", "its_parts_by_ωB97M-V_kJ_per_mol": {"energy_in_a_vacuum": 8.9, "the_continuum": 27.5, "zero_point_energy": 0.7, "thermal_enthalpy": -3.2, "minus_T_times_entropy": 6.8}, "the_same_rise_by_the_structures'_B3LYP-D4_kJ_per_mol": 31.5}, "rates": [{"celsius": 25, "barrier_by_ωB97M-V_kJ_per_mol": 40.8, "log10_of_the_rate_per_second_with_1_mol_per_L_of_etchant": {"ωB97M-V": 5.6, "PBE0-D3(BJ)": 7.0, "r²SCAN-D4": 6.5, "LC-ωPBE-D3(BJ)": 6.4, "ωB97M-V in C-PCM": 4.7}}, {"celsius": 80, "barrier_by_ωB97M-V_kJ_per_mol": 42.1, "log10_of_the_rate_per_second_with_1_mol_per_L_of_etchant": {"ωB97M-V": 6.6, "PBE0-D3(BJ)": 7.8, "r²SCAN-D4": 7.3, "LC-ωPBE-D3(BJ)": 7.2, "ωB97M-V in C-PCM": 5.8}}], "net_reaction": {"about": "That bond's reaction with the neutral reagent, between separate molecules in the continuum with no explicit water, each at 1 mol/L but for water, which is pure. Against eight measured equilibria, ωB97M-V's net reactions are 28 kJ/mol (109%) too favourable for the four in which HF replaces a borate's OH, and 6 (47%) off on average for the rest. Against the NBS tables (Wagman et al., J. Phys. Chem. Ref. Data 11, Suppl. 2, 1982), ωB97M-V in SMD hydrates a lone HF 14 kJ/mol (43%) too weakly, and a water 4 kJ/mol (16%) too strongly, which by itself makes the side with HF too high.", "smiles": "F + O[Si](O)(O)[O][Ti]([F])([F])[F] >> O[Si](O)(O)O + [F][Ti]([F])([F])[F]", "free_energy_at_25_C_kJ_per_mol": {"ωB97M-V": -27.1, "PBE0-D3(BJ)": -24.3, "r²SCAN-D4": -30.7, "LC-ωPBE-D3(BJ)": -28.6, "CCSD(T)": -21.6, "ωB97M-V in C-PCM": -19.6}, "energy_without_thermal_terms_by_ωB97M-V_kJ_per_mol": -17.3}, "other_saddles_or_held_points": {"about": "These are the structures' own B3LYP-D4 energies, with no thermal terms, above the reactants' complex. None is on the paths above.", "list": [{"between": ["the reactants' complex", "an intermediate with the bond whole, and a new group other than water on the metal"], "is_a_saddle": true, "energy_kJ_per_mol": 18.9, "changing_bonds_ang": ["Ti–F 2.85"]}]}, "starts_in_the_search": 11230, "series": ["MF₃–OSi(OH)₃, in which what changes is the element M", "TiF₃–OSi(OH)₃ with each etchant"], "structures_ang": {"the separate cluster": ["O -1.096 0.666 -1.895", "Si -1.030 0.246 -0.325", "O -1.515 1.604 0.430", "O -1.903 -1.079 0.053", "O 0.498 -0.165 0.115", "Ti 2.173 -0.398 0.604", "F 3.035 -1.294 -0.663", "F 2.939 1.186 0.841", "F 2.221 -1.313 2.125", "H -0.870 0.013 -2.575", "H -1.592 1.612 1.396", "H -2.860 -1.077 -0.107"], "the reactants' complex": ["O 1.515 -1.164 -1.952", "Si 0.008 -1.616 -1.448", "O -0.301 -3.194 -1.694", "O -1.166 -0.852 -2.278", "O 0.003 -1.204 0.128", "Ti -0.093 -0.297 1.682", "F 0.984 -1.342 2.687", "F -1.664 -0.951 2.345", "F 1.213 0.987 1.311", "F -0.636 1.808 -1.732", "O -1.405 1.187 0.769", "O -0.300 1.028 3.455", "O 1.657 1.514 -1.275", "H 1.782 -1.364 -2.863", "H 0.270 -3.864 -1.288", "H -1.144 0.127 -2.234", "H 1.662 1.433 -0.292", "H -1.180 1.480 -0.148", "H -2.344 0.944 0.754", "H 0.010 1.943 3.354", "H -1.177 1.084 3.869", "H 1.843 0.598 -1.597", "H 0.463 1.717 -1.553"], "saddle 1": ["O -3.337 -1.229 -0.485", "Si -1.981 -0.330 -0.362", "O -1.996 0.576 1.016", "O -1.963 0.563 -1.724", "O -0.625 -1.216 -0.233", "Ti 0.985 -1.889 -0.725", "F 2.605 -1.280 -1.272", "F 1.152 -3.549 -0.095", "F 0.499 -2.350 -2.409", "F 0.718 0.745 -2.019", "O 1.640 -1.149 1.160", "O 0.515 1.126 1.898", "O 1.602 2.179 -0.322", "H -3.665 -1.699 0.297", "H -2.716 1.209 1.164", "H -1.060 0.804 -2.022", "H 1.102 1.386 -1.291", "H 1.230 -0.302 1.506", "H 2.598 -1.077 1.301", "H 0.608 1.473 2.798", "H -0.452 1.014 1.726", "H 1.326 3.100 -0.455", "H 1.212 1.895 0.548"], "intermediate 1": ["O 2.064 -2.176 -2.111", "Si 1.022 -1.639 -0.984", "O 1.499 -2.031 0.558", "O -0.389 -2.357 -1.367", "O 0.889 -0.024 -0.924", "Ti 0.285 1.665 -0.629", "F 0.013 2.137 -2.381", "F 0.378 1.511 1.304", "F 1.882 2.571 -0.576", "F -1.551 1.252 -0.461", "O -2.085 -1.157 0.566", "O -0.159 -0.778 2.204", "O -0.532 3.725 -0.154", "H 2.990 -1.891 -2.085", "H 1.711 -2.956 0.764", "H -1.146 -2.110 -0.792", "H -2.993 -1.373 0.832", "H -1.025 -0.983 1.684", "H -2.109 -0.255 0.169", "H 0.064 0.184 1.956", "H 0.548 -1.332 1.748", "H 0.040 4.293 0.387", "H -1.396 3.724 0.290"], "saddle 2": ["O -1.588 0.484 -1.878", "Si -0.114 -0.083 -1.511", "O 0.835 0.389 -2.752", "O -0.081 -1.721 -1.301", "O 0.408 0.471 -0.056", "Ti 2.186 0.198 0.904", "F 2.672 1.936 0.885", "F 3.653 -0.475 1.739", "F 2.861 -0.147 -0.795", "F 1.198 0.340 2.450", "O -1.198 1.544 1.401", "O 1.537 -1.903 0.866", "O -3.387 0.646 0.219", "H -2.298 0.482 -1.194", "H 1.787 0.257 -2.603", "H -0.202 -2.318 -2.055", "H -0.417 1.028 0.697", "H -3.777 -0.180 0.551", "H -1.044 1.208 2.302", "H 2.258 -2.552 0.823", "H 0.949 -2.092 0.095", "H -2.104 1.230 1.106", "H -4.133 1.257 0.105"], "intermediate 2": ["O -2.432 -1.165 0.758", "Si -0.925 -1.609 0.318", "O -0.726 -1.873 -1.269", "O -0.562 -3.038 1.007", "O 0.107 -0.409 0.842", "Ti -0.118 1.755 1.013", "F 1.653 1.709 1.465", "F -0.275 3.546 1.005", "F -0.771 1.499 2.672", "F -1.705 1.428 0.128", "O 2.631 -0.961 0.925", "O 0.662 1.794 -0.972", "O -0.612 0.355 -2.827", "H -2.656 -0.230 0.609", "H -0.700 -1.097 -1.881", "H -0.709 -3.157 1.957", "H 1.092 -0.664 0.891", "H 2.872 -1.642 1.574", "H 3.003 -0.134 1.275", "H 1.614 1.634 -1.073", "H 0.200 1.283 -1.694", "H -0.153 0.263 -3.678", "H -1.489 0.713 -3.045"], "saddle 3": ["O 0.726 -3.278 -1.445", "Si 0.238 -1.985 -0.580", "O 1.233 -1.761 0.683", "O -1.321 -2.215 -0.141", "O 0.389 -0.659 -1.547", "Ti -1.676 1.704 -0.387", "F -2.013 0.300 0.768", "F -2.752 2.944 0.272", "F -2.569 0.834 -1.682", "F -0.726 2.631 -1.623", "O 2.140 1.353 -0.830", "O 0.054 1.794 0.632", "O 0.503 0.057 2.592", "H 0.658 -4.165 -1.061", "H 0.977 -1.137 1.405", "H -1.765 -1.450 0.274", "H -0.098 -0.620 -2.384", "H 1.666 0.614 -1.274", "H 2.315 2.006 -1.526", "H 0.177 1.180 1.412", "H 0.911 1.750 0.085", "H -0.264 -0.201 3.129", "H 1.195 0.304 3.227"], "the products' complex": ["O 0.567 0.360 1.977", "Si 0.172 1.813 1.312", "O 0.062 3.008 2.412", "O -1.268 1.416 0.620", "O 1.267 2.357 0.250", "Ti -0.407 -2.504 -0.817", "F -0.145 -4.209 -0.269", "F -2.237 -2.640 -0.796", "F -0.151 -2.796 -2.579", "F 1.304 -1.959 -0.446", "O -0.722 -1.854 1.197", "O 1.372 0.994 -2.119", "O -0.786 -0.466 -1.368", "H 1.454 0.219 2.342", "H -1.129 0.125 -0.658", "H -1.829 2.125 0.269", "H -0.006 0.018 -1.744", "H 1.367 1.885 -0.614", "H -1.644 -1.736 1.476", "H -0.484 2.875 3.202", "H 1.285 1.554 -2.907", "H 2.179 0.473 -2.262", "H -0.219 -1.061 1.522"]}, "run_times": ["search by a learned potential (OrbMol-v2) plus a model of solvation, 6 runs (11 to 23 atoms): 88 to 1,194 s each on 16 vCPUs (AMD EPYC, Intel Xeon).", "convergence of saddles, with the descents to their ends, by B3LYP-D4 in C-PCM water, in PySCF, 7 runs (23 atoms): 441 to 2,170 s each on 8 vCPUs (AMD EPYC, Intel Xeon).", "relaxation of the lowest candidates by B3LYP-D4 in C-PCM water, in PySCF, 7 runs (12 to 23 atoms): 262 to 824 s each on 8 vCPUs (AMD EPYC, Intel Xeon).", "vibrations by B3LYP-D4 in C-PCM water, in PySCF, 9 runs (12 to 23 atoms): 211 to 1,107 s each on 16 vCPUs (AMD EPYC, Intel Xeon).", "def2-TZVPD single points in PySCF, in four functionals in SMD water, and in ωB97M-V also in C-PCM and a vacuum, 10 runs (23 atoms): 550 to 872 s each on 8 vCPUs (AMD EPYC, Intel Xeon).", "relaxation of the lowest candidates by B3LYP-D4 in C-PCM water, in PySCF, 8 runs (2 to 11 atoms): 12 to 117 s each on 4 vCPUs (AMD EPYC, Intel Xeon).", "vibrations by B3LYP-D4 in C-PCM water, in PySCF, 5 runs (2 to 11 atoms): 7 to 113 s each on 4 vCPUs (AMD EPYC, Intel Xeon).", "def2-TZVPD single points in PySCF, in four functionals in SMD water, and in ωB97M-V also in C-PCM and a vacuum, 6 runs (2 to 12 atoms): 11 to 465 s each on 4 vCPUs (AMD EPYC, Intel Xeon).", "search by a learned potential (OrbMol-v2) plus a model of solvation, 3 runs (2 to 9 atoms): 11 to 208 s each on 4 vCPUs (AMD EPYC)."]}